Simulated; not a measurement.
{"formula": "CdC4N2H4Cl2", "space_group": "C2/m", "property": "Seebeck coefficient against doping and temperature", "of": {"carriers": "holes"}, "method": {"name": "Boltzmann equation at a constant relaxation time, on r²SCAN's bands with spin–orbit coupling and without rVV10", "program": "The DFT code and BoltzTraP2 26.3.1", "known_error": "In our only tests with gaps over 1 eV in r²SCAN, on three oxides and TiCoSb, whose gaps reach 2.2 eV, it fell short of all 14 measured coefficients, typically by a third."}, "notes": ["BoltzTraP2 interpolated the bands from 238 k-points that symmetry leaves distinct, and misses further points near the edges by about 1 meV.", "Each mass is that of one parabolic band with as many holes and the same conductivity or Seebeck coefficient.", "The values without an axis are for grains of all orientations side by side. In so low a symmetry the axes are the conductivity's principal ones, which are found anew at each doping and temperature.", "While one sign of carrier conducts, the coefficient depends on how the relaxation time changes with energy, and not on its length. The second set of values has scattering in proportion to the density of states, which in doped crystals missed measurements by more, nearly always falling short, and sometimes had the wrong sign.", "Doping only moves the Fermi level in the static crystal's bands, which is crude at 10²¹ per cm³. Phonon drag and polarons are left out, and whether the crystal can be so doped or so heated isn't calculated.", "The remaining notes are on the crystal's structure and ground state.", "The gap in r²SCAN+rVV10 is typically 20 to 30% too narrow, by our tests."], "caution": "Some of these results are doubtful; see the notes after them.", "structure": {"cell": {"a": 11.722, "b": 7.524, "c": 3.725, "beta": 94.37}, "sites": [["Cd", "2a", 0, 0, 0], ["C", "8j", 0.0912, 0.4078, 0.9104], ["N", "4g", 0, 0.3164, 0], ["H", "8j", 0.1647, 0.3332, 0.8348], ["Cl", "4i", 0.1578, 0, 0.537]], "relaxed_in": "r²SCAN+rVV10", "starting_structure": "a measured one from the Crystallography Open Database"}, "values": {"net_doping_per_cm3": [1e+18, 1e+19, 1e+20, 1e+21], "seebeck_coefficient_microvolt_per_K": {"300 K": [637, 440, 248, 106], "600 K": [747, 549, 353, 174], "900 K": [799, 601, 403, 212]}, "seebeck_coefficient_with_scattering_by_density_of_states_microvolt_per_K": {"300 K": [563, 366, 181, 53], "600 K": [674, 476, 282, 118], "900 K": [737, 539, 342, 160]}, "seebeck_coefficient_by_axis_microvolt_per_K": {"best conducting": {"300 K": [631, 433, 242, 114], "600 K": [749, 551, 355, 170], "900 K": [791, 593, 395, 200]}, "second": {"300 K": [646, 448, 258, 93], "600 K": [736, 538, 342, 166], "900 K": [793, 595, 398, 209]}, "third": {"300 K": [628, 431, 240, 139], "600 K": [799, 602, 408, 243], "900 K": [858, 660, 462, 268]}}, "conductivity_over_relaxation_time_1e18_per_ohm_m_s": {"300 K": [0.016, 0.15, 1.5, 12], "600 K": [0.013, 0.13, 1.3, 12], "900 K": [0.011, 0.11, 1.1, 11]}, "conductivity_over_relaxation_time_by_axis_1e18_per_ohm_m_s": {"best conducting": {"300 K": [0.023, 0.23, 2.2, 18], "600 K": [0.018, 0.18, 1.8, 17], "900 K": [0.016, 0.16, 1.5, 15]}, "second": {"300 K": [0.02, 0.2, 2.0, 17], "600 K": [0.018, 0.17, 1.7, 15], "900 K": [0.015, 0.15, 1.5, 14]}, "third": {"300 K": [0.0032, 0.032, 0.3, 2.2], "600 K": [0.003, 0.03, 0.3, 3.2], "900 K": [0.0035, 0.035, 0.36, 3.8]}}, "fermi_level_below_the_valence_band_top_eV": {"300 K": [-0.13, -0.07, 0.0, 0.1], "600 K": [-0.32, -0.2, -0.07, 0.07], "900 K": [-0.53, -0.35, -0.17, 0.03]}, "conductivity_mass_in_electron_masses": {"300 K": [1.8, 1.8, 1.9, 2.3], "600 K": [2.2, 2.2, 2.2, 2.4], "900 K": [2.5, 2.5, 2.5, 2.6]}, "seebeck_mass_in_electron_masses": {"300 K": [3.0, 3.1, 3.1, 3.8], "600 K": [3.6, 3.6, 3.6, 3.8], "900 K": [3.6, 3.6, 3.6, 3.5]}, "highest_power_factor_over_relaxation_time_1e10_W_per_m_K2_s": {"300 K": 14, "600 K": 36, "900 K": 48}, "doping_at_that_power_factor_per_cm3": {"300 K": 1e+21, "600 K": 1e+21, "900 K": 1e+21}, "seebeck_coefficient_at_that_power_factor_microvolt_per_K": {"300 K": 106, "600 K": 174, "900 K": 212}, "gap_of_these_bands_eV": 2.83}, "ground_state": {"method": "r²SCAN+rVV10", "program": "dft", "energy_above_hull_meV_per_atom": 196, "magnetic_order": "none"}, "notes_on_the_results": {"notes": ["The bands have a gap of 2.83 eV, against a gap of 2.83 eV without spin–orbit coupling.", "Within 0.3 eV of their top, the valence bands have maxima at Γ (one valley), at the zone-boundary point k = (1, 0, 0) (one valley, 0.02 eV lower), at the zone-boundary point k = (0, 0, 0.5) (one valley, 0.15 eV lower) and at Γ (one valley, 0.19 eV lower). Here k is in the reciprocal axes of the conventional cell. Valleys with a barrier of under 15 meV between them count as one.", "The highest power factor is sought among the dopings of 10¹⁷ to 10²¹ per cm³ that give the coefficient the carriers' own sign, and leave the Fermi level within 0.5 eV of the gap. At 300, 600 and 900 K it is still rising at one of those limits."]}, "run_times": {"this_property": ["r²SCAN single point, 2 runs (13 atoms): 7 s (54 k-points) and 14 s (240 k-points) on 4 vCPUs (AMD EPYC).", "r²SCAN single point with band energies (13 atoms, 54 k-points, bands at 118 k-points): 6 s on 16 vCPUs (AMD EPYC).", "r²SCAN single point with band energies, 2 runs (13 atoms, 54 k-points): 6 s (bands at 35 k-points) and 6 s (bands at 15 k-points) on 4 vCPUs (AMD EPYC).", "r²SCAN+SOC single point with band energies, 2 runs (13 atoms, 54 k-points): 8 s (bands at 74 k-points) and 15 s (bands at 204 k-points) on 16 vCPUs (AMD EPYC).", "BoltzTraP2, band interpolation and Boltzmann transport (13 atoms, 8 bands, 238 irreducible k-points): 4 s on 4 vCPUs (AMD EPYC).", "BoltzTraP2, band interpolation and search for valleys (13 atoms, 8 bands, 238 irreducible k-points): 2 s on 4 vCPUs (AMD EPYC).", "Together these used 10 vCPU-minutes."]}}